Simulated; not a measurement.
{"formula": "CaLa3Ni8", "space_group": "R3m", "property": "relaxed structure and formation energy", "method": {"name": "r²SCAN", "program": "dft", "known_error": "On alloys and other crystals with few anions or none in our tests, it missed measured formation enthalpies by 0.05 eV per atom and volumes by 1.5% on average. Its competing phases and elements may have used any of our builds. Put on one zero, their energies agreed within 0.13 meV per atom in nine of ten, but about one magnetic run in fifty ended in another state."}, "notes": ["A learned potential took the relaxation's first steps, and DFT finished it. No distortion of lower symmetry was looked for, except any that an order of spins or orbitals brings, so the crystal may be unstable against one.", "The hull is built from a list of measured and predicted phases of these elements, in the same method. Most of those were relaxed by a learned potential and then loosely by DFT, which in a few left the potential's cell as it was.", "In our tests the cohesive energies of 22 transition metals missed by 0.4 eV per atom on average, and a compound carries its elements' errors in proportion.", "The states at the Fermi level are averaged over about 0.1 eV.", "A label such as La1 counts that element's sites, in the structure's order.", "The formation energy is relative to fcc Ca, double hcp La and ferromagnetic fcc Ni.", "Our list of phases has no other structure of this formula, so none was compared."], "structure": {"cell": {"a": 5.125, "c": 25.197}, "sites": [["Ca", "3a", 0, 0, 0], ["La", "3a", 0, 0, 0.1233], ["La", "3a", 0, 0, 0.5022], ["La", "3a", 0, 0, 0.6288], ["Ni", "3a", 0, 0, 0.314], ["Ni", "3a", 0, 0, 0.8132], ["Ni", "9b", 0.1661, 0.8339, 0.3961], ["Ni", "9b", 0.1664, 0.8336, 0.8975]], "relaxed_in": "r²SCAN", "before_relaxation": {"source": "a calculated one from the Alexandria database", "space_group": "R3m", "cell": {"a": 5.169, "c": 25.44}, "sites": [["Ca", "3a", 0, 0, 0], ["La", "3a", 0, 0, 0.1234], ["La", "3a", 0, 0, 0.5018], ["La", "3a", 0, 0, 0.6282], ["Ni", "3a", 0, 0, 0.3137], ["Ni", "3a", 0, 0, 0.813], ["Ni", "9b", 0.1662, 0.8338, 0.3961], ["Ni", "9b", 0.1665, 0.8335, 0.8971]]}}, "values": {"formation_energy_eV_per_atom": -0.233, "energy_above_hull_meV_per_atom": 17, "cohesive_energy_eV_per_atom": 4.49, "band_gap_eV": 0.0, "states_at_fermi_level_per_eV_per_atom": 0.59, "unenhanced_sommerfeld_coefficient_mJ_per_K2_per_mol_of_atoms": 1.4, "density_g_per_cm3": 8.05, "volume_Å3_per_atom": 15.92, "magnetic_order": "none", "dimensions_of_bonding": 3, "is_polar": true, "nearest_neighbours_Å": {"Ni–Ni": 2.54, "La–Ni": 2.94, "Ca–Ni": 2.98}, "neighbours": {"Ca": "12 Ni (3 at 2.98, 3 at 3.00 and 6 at 3.01 Å) and 4 La at 3.11 Å", "La1": "12 Ni (6 at 2.98, 3 at 3.02 and 3 at 3.09 Å), 1 Ca at 3.11 Å and 3 La at 3.17 Å", "La2": "12 Ni (6 at 3.00, 3 at 3.01 and 3 at 3.05 Å) and 4 La (3 at 3.17 and 1 at 3.19 Å)", "La3": "12 Ni (3 at 2.94, 3 at 3.00 and 6 at 3.04 Å), 3 Ca at 3.11 Å and 1 La at 3.19 Å", "Ni1": "6 Ni (3 at 2.54 and 3 at 2.57 Å), 3 La at 3.00 Å and 3 Ca at 3.00 Å [icosahedron]", "Ni2": "6 Ni (3 at 2.58 and 3 at 2.59 Å) and 6 La (3 at 3.01 and 3 at 3.02 Å) [icosahedron]", "Ni3": "6 Ni at 2.54 to 2.58 Å, 4 La (1 at 2.94, 2 at 2.98 and 1 at 3.05 Å) and 2 Ca at 3.01 Å [icosahedron]", "Ni4": "6 Ni (2 at 2.56, 3 at 2.57 and 1 at 2.59 Å), 1 Ca at 2.98 Å and 5 La (2 at 3.00, 2 at 3.04 and 1 at 3.09 Å) [icosahedron]"}, "lowest_mixture_of_other_formulas": [{"formula": "La7Ni16", "space_group": "I-42m", "share_of_atoms": 0.714, "formation_energy_eV_per_atom": -0.278, "structure_is_from": "the Materials Project"}, {"formula": "La2Ni7", "space_group": "P6_3/mmc", "share_of_atoms": 0.147, "formation_energy_eV_per_atom": -0.257, "structure_is_from": "the Materials Project"}, {"formula": "Ca3Ni2", "space_group": "C2/m", "share_of_atoms": 0.139, "formation_energy_eV_per_atom": -0.102, "structure_is_from": "our own calculations"}], "energy_above_that_mixture_meV_per_atom": 17}, "notes_on_the_results": {"notes": ["The relaxed crystal is itself among the listed phases, one from Alexandria.", "No lower state came from starting with parallel spins."]}, "run_times": {"relaxation_and_ground_state": ["The learned potential PET-OMat, first guess at the structure, which DFT may not use (12 atoms): 7 s on 4 vCPUs (Intel Xeon).", "r²SCAN single point, 5 runs (12 atoms): from 19 s (49 k-points, spin-polarised) to 46 s (500 k-points) on 4 vCPUs (AMD EPYC), summing to 2.7 min.", "r²SCAN relaxation (12 atoms, 242 k-points, 5 steps): 14 s on 16 vCPUs (AMD EPYC).", "r²SCAN single point with band energies (12 atoms, 256 k-points, bands at 150 k-points): 19 s on 16 vCPUs (AMD EPYC).", "Together these used 20 vCPU-minutes."]}}